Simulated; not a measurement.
{"formula": "Y2CuPdO6", "space_group": "P2_1/c", "property": "relaxed structure and formation energy", "method": {"name": "r²SCAN", "program": "dft", "known_error": "On oxides and halides in our tests, it missed measured formation enthalpies by 0.07 eV per atom and volumes by 1% on average. Its competing phases and elements may have used any of our builds. Put on one zero, their energies agreed within 0.13 meV per atom in nine of ten, but about one magnetic run in fifty ended in another state."}, "notes": ["A learned potential took the relaxation's first steps, and DFT finished it. No distortion of lower symmetry was looked for, except any that an order of spins or orbitals brings, so the crystal may be unstable against one.", "The hull is built from a list of measured and predicted phases of these elements, in the same method. Most of those were relaxed by a learned potential and then loosely by DFT, which in a few left the potential's cell as it was.", "In our tests the cohesive energies of 22 transition metals missed by 0.4 eV per atom on average, and a compound carries its elements' errors in proportion.", "A label such as O1 counts that element's sites, in the structure's order.", "Our list of phases has no other structure of this formula, so none was compared.", "r²SCAN binds monovalent Cu in oxides too weakly against divalent Cu and the metal, by about 0.1 eV for each Cu atom in our test against measurement. So it makes Cu₂O unstable against CuO and Cu, though the real one is stable.", "r²SCAN can choose the wrong magnetic order, or give one to a crystal that really has none."], "caution": "Some of these results are doubtful; see the notes after them.", "values": {"formation_energy_eV_per_atom": -2.268, "energy_above_hull_meV_per_atom": 45, "cohesive_energy_eV_per_atom": 5.6, "band_gap_eV": 0.18, "gap_is_direct": false, "least_direct_gap_eV": 0.39, "density_g_per_cm3": 6.51, "volume_Å3_per_atom": 11.33, "magnetic_order": "ferromagnetic", "kind_of_order_is_decided_in_this_method": true, "net_moment_μB_per_formula_unit": 1.0, "dimensions_of_bonding": 3, "is_polar": false, "nearest_neighbours_Å": {"Cu–O": 1.92, "Pd–O": 2.01, "Y–O": 2.26}, "neighbours": {"Y": "8 O at 2.26 to 2.59 Å [1 more O at 3.26 Å]", "Cu": "6 O (2 at 1.92, 2 at 2.10 and 2 at 2.12 Å) [CuO₆ octahedron, uneven bonds, angles 85 to 95°]", "Pd": "6 O (2 at 2.01, 2 at 2.02 and 2 at 2.04 Å) [PdO₆ octahedron, angles 86 to 94°]", "O1": "1 Cu at 1.92 Å, 1 Pd at 2.01 Å (Cu–O–Pd 139°) and 2 Y at 2.26 and 2.29 Å", "O2": "1 Pd at 2.02 Å, 1 Cu at 2.12 Å and 3 Y (1 at 2.27, 1 at 2.51 and 1 at 2.59 Å)", "O3": "1 Pd at 2.04 Å, 1 Cu at 2.10 Å and 3 Y (1 at 2.31, 1 at 2.50 and 1 at 2.56 Å)"}, "shortest_distances_of_other_pairs_Å": {"Y–Pd": 3.04, "Y–Cu": 3.04, "Cu–Pd": 3.68, "Y–Y": 3.78}, "lowest_mixture_of_other_formulas": [{"formula": "Y2Pd2O7", "space_group": "Fd-3m", "share_of_atoms": 0.367, "formation_energy_eV_per_atom": -2.147, "structure_is_from": "Alexandria"}, {"formula": "YCu2O4", "space_group": "C2/c", "share_of_atoms": 0.233, "formation_energy_eV_per_atom": -1.91, "structure_is_from": "the Materials Project"}, {"formula": "YCuPdO4", "space_group": "C2/c", "share_of_atoms": 0.233, "formation_energy_eV_per_atom": -1.862, "structure_is_from": "our own calculations"}, {"formula": "Y2O3", "space_group": "Ia-3", "share_of_atoms": 0.167, "formation_energy_eV_per_atom": -3.871, "structure_is_from": "the Materials Project"}], "energy_above_that_mixture_meV_per_atom": 45}, "structure": {"cell": {"a": 5.313, "b": 5.798, "c": 9.044, "beta": 125.6}, "sites": [["Y", "4e", 0.2726, 0.0825, 0.7503], ["Cu", "2a", 0, 0, 0], ["Pd", "2d", 0.5, 0, 0.5], ["O", "4e", 0.1242, 0.0451, 0.2445], ["O", "4e", 0.2427, 0.684, 0.0562], ["O", "4e", 0.3775, 0.1957, 0.0549]], "relaxed_in": "r²SCAN", "before_relaxation": {"source": "a calculated one from the Alexandria database", "space_group": "P2_1/c", "cell": {"a": 5.363, "b": 5.839, "c": 9.185, "beta": 125.37}, "sites": [["Y", "4e", 0.2735, 0.0825, 0.7501], ["Cu", "2a", 0, 0, 0], ["Pd", "2d", 0.5, 0, 0.5], ["O", "4e", 0.1216, 0.0472, 0.2451], ["O", "4e", 0.2439, 0.6878, 0.0585], ["O", "4e", 0.3744, 0.1932, 0.0562]]}}, "notes_on_the_results": {"notes": ["In a separate calculation of its elastic constants at 0 K, a strain lowered the structure's energy, so it came out mechanically unstable. These values are for it undistorted.", "Through its 8 O, Y shares faces with 1 Cu and 1 Pd, edges with 4 Y, 2 Cu and 2 Pd, and corners with 6 Y, 1 Cu and 1 Pd. Through its 6 O, Cu shares faces with 2 Y, edges with 4 Y, and corners with 2 Y and 6 Pd. Through its 6 O, Pd shares faces with 2 Y, edges with 4 Y, and corners with 2 Y and 6 Cu.", "The formation energy is relative to hcp Y (ferromagnetic in r²SCAN, unlike the real metal; the moments lower that metal by about 40 meV per Y atom), fcc Cu, fcc Pd (ferromagnetic in r²SCAN, unlike the real metal; the moments lower that metal by about 10 meV per Pd atom) and O₂ molecules.", "The band gap is indirect, from the zone-boundary point k = (0.5, 0, 0) to Γ. Both edges of the gap belong to the minority spin. The least direct gap within one spin lies at a point near k = (0.45, 0, −0.46). Here k is in the reciprocal axes of the conventional cell.", "Without a U, the gap in r²SCAN of a compound with moments on an open d shell can be several times too narrow."]}, "run_times": {"relaxation_and_ground_state": ["The learned potential PET-MAD, first guess at the structure, which DFT may not use (20 atoms): 16 s on 4 vCPUs (AMD EPYC).", "r²SCAN single point, 2 runs (20 atoms): 15 s (90 k-points, light settings) and 19 s (48 k-points, spin-polarised) on 4 vCPUs (AMD EPYC).", "r²SCAN single point, 19 runs (spin-polarised): from 9 s (20 atoms, 90 k-points, light settings) to 2.2 min (80 atoms, 48 k-points) on 16 vCPUs (AMD EPYC), summing to 9.2 min.", "r²SCAN relaxation (20 atoms, 180 k-points, spin-polarised, 6 steps): 34 s on 16 vCPUs (AMD EPYC).", "r²SCAN single point with band energies, 3 runs (20 atoms, 192 k-points, spin-polarised): from 21 s (bands at 49 k-points) to 39 s (bands at 180 k-points) on 16 vCPUs (AMD EPYC), summing to 81 s.", "Together these used 3.0 vCPU-hours."]}}